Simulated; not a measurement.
{"material": "amorphous SiO₂/largely crystalline HfO₂ with an oxide layer of 75% Lu and 25% Ge", "family": "dipole layers between amorphous silica and largely crystalline hafnia", "design": {"dopant": "Ge", "codopant": "Lu", "share": 75}, "added_cations_1e14_per_cm2": {"Ge": 1.81, "Lu": 5.44}, "method": "Learned potentials made this structure. NEP89 quenched the two films, and PET-MAD relaxed them, and then, with every mass set to 25 u, melted the middle of the stack at 5000 K, held it at 3200 K for 4.5 ps, cooled it to 1400 K in 9 ps and then to 100 K, and relaxed it. r²SCAN at 500 eV (PAW, Γ point, dipole correction) then relaxed it for up to 12 steps, towards 0.12 eV/Å. Atoms tagged 0 stayed where the potentials put them, and those tagged 2 moved as one body. The undoped stacks' and crystalline oxides' values were calculated beforehand in the DFT code, with the same PAW files. A threshold shift is the vacuum step of a blank, which is the same stack with a layer of HfO₂, less this stack's.", "check_against_measurements": "This method missed its check: for six elements, differences between mean shifts were 0.32 V off, where 0.25 was allowed and predicting no change gives 0.44. That supports a large change's direction, and not its size. The other quantities are unchecked. No measured shift was compared for Ge. No measured shift was compared for Lu.", "limits": "There is no silicon channel, gate metal or fixed charge, and the layer was put at the interface by hand. The potentials have no explicit long-range electrostatics. PET-MAD's energies favour large dipoles more than r²SCAN's do, so it probably exaggerates differences between layers. The slab's free faces can set its gap. The melt's height is fixed by an assumed volume for each oxide, which the added thickness mostly repeats.", "note": "This is one small glass. Its step scatters from glass to glass by 0.6 to 1.2 V, depending on the layer, so only the mean of many is a prediction. A state's shares are as the DFT code divides it among the atoms, and another division would give other shares.", "zero_of_the_shifts": "The blank only adds HfO₂ to HfO₂, which should shift nothing, yet its vacuum step lies 0.26 ± 0.05 V from that of the stack with no layer, for an unknown cause. So the zero of these shifts is unsure by about that much, and those from the blank were mostly more negative than the measured ones. This layer's mean shift is negative from the blank and positive from the stack with no layer, so the calculation doesn't show which way it moves a threshold.", "threshold_shift_of_all_cells_V": {"mean": -0.256, "standard_error": 0.082, "cells": 127, "mean_from_the_stack_with_no_layer": 0.015}, "r2SCAN": {"vacuum_step_hafnia_less_silica_eV": -2.871, "slab_gap_eV": 3.561, "highest_filled_state_shares": {"O": 0.88, "Si": 0.03, "Hf": 0.0, "Lu": 0.09, "Ge": 0.0}, "lowest_empty_state_shares": {"O": 0.39, "Si": 0.0, "Hf": 0.61, "Lu": 0.0, "Ge": 0.0}, "threshold_shift_V": 1.191, "largest_force_left_eV_per_angstrom": 0.08, "dopants": {"Ge": {"effective_coordination_number": 3.94, "oxygen_bond_angstrom": 1.749, "share_of_its_oxygens_on_Si": 0.12, "share_of_its_oxygens_on_Hf": 0.62}, "Lu": {"effective_coordination_number": 4.88, "oxygen_bond_angstrom": 2.156, "share_of_its_oxygens_on_Si": 0.54, "share_of_its_oxygens_on_Hf": 0.46}}, "Si_O_Si_bridges": 40, "oxygens_on_one_Si": 16, "O_O_bonds": 0}, "structure_from_the_learned_potentials": {"cell_angstrom": [10.5, 10.5, 29.0], "elements": "O O Si O O Si O Si Si O O O Si O O O O O O O O O O Si O O O O O Si Si O Si Si O O O O Si O O O O Si Si O Si Si Si O O Si Si O Si O O O Si O O O Si O Si O O Si O O O Si O O Hf O O O Hf O Hf O O O O O O Hf O O Hf O O O O O Hf O Hf O Hf O Hf O Hf Hf O Hf Hf Hf O Hf O O Hf O O Hf O Hf O Hf O O O O O O O O Hf Hf O Hf O O O O Hf O Hf O O O O O O O O O O Lu Ge Lu O O Lu O Lu O Lu Lu O Ge O", "tags": "101110010000011110111100011001100101111000100010100000101101001000011010121221211211122112111121122211222212222121212122112212211112111222211212111111111111111111111", "positions_angstrom": [[6.974, 8.015, 11.45], [4.267, 9.809, 8.674], [2.294, 2.768, 10.354], [0.892, 5.0, 12.114], [2.39, 9.634, 13.103], [1.011, 0.326, 6.627], [6.202, 9.382, 6.754], [6.036, 0.731, 14.248], [4.406, 6.244, 7.096], [1.91, 1.123, 5.526], [3.037, 5.492, 7.486], [6.726, 3.792, 5.066], [10.164, 8.204, 6.514], [1.055, 6.607, 10.008], [9.897, 2.994, 13.23], [2.583, 7.2, 11.995], [9.235, 4.003, 10.844], [7.624, 4.59, 7.484], [2.396, 9.338, 10.419], [3.255, 4.358, 16.602], [3.44, 3.416, 11.246], [2.798, 1.322, 9.804], [8.337, 10.475, 7.744], [10.288, 6.881, 9.056], [7.386, 8.302, 8.793], [1.873, 3.83, 9.196], [6.653, 10.11, 13.13], [5.408, 3.419, 7.348], [9.9, 5.67, 8.05], [2.983, 8.772, 11.825], [2.451, 3.094, 16.026], [10.489, 1.35, 7.332], [3.357, 1.663, 6.052], [1.086, 6.555, 11.644], [8.288, 2.269, 6.413], [0.066, 7.492, 12.443], [8.879, 7.281, 16.499], [4.625, 5.357, 13.938], [8.078, 8.298, 10.268], [9.252, 4.658, 5.562], [2.946, 2.609, 7.333], [0.332, 9.541, 5.901], [3.119, 9.551, 17.136], [2.288, 4.052, 7.662], [7.985, 3.82, 6.094], [8.599, 2.178, 9.048], [8.007, 3.071, 10.293], [4.647, 9.438, 7.133], [2.812, 10.335, 9.2], [0.233, 6.815, 5.879], [1.908, 10.267, 7.851], [6.268, 4.406, 8.337], [8.918, 1.454, 7.651], [4.84, 5.424, 5.73], [5.32, 6.507, 14.782], [10.433, 8.205, 8.129], [4.583, 9.004, 11.877], [6.694, 3.931, 9.799], [7.622, 9.087, 7.408], [8.781, 9.676, 10.666], [4.16, 0.255, 6.28], [5.475, 5.844, 8.304], [10.453, 3.669, 11.886], [4.175, 7.852, 6.886], [10.364, 5.351, 6.518], [8.543, 8.26, 6.355], [1.026, 4.237, 6.661], [6.0, 8.644, 12.548], [6.671, 5.852, 15.442], [4.233, 2.712, 5.136], [7.483, 2.141, 11.464], [5.255, 3.833, 5.751], [9.282, 1.432, 16.741], [6.698, 0.691, 23.873], [6.726, 2.249, 19.791], [6.702, 4.19, 23.883], [1.447, 0.689, 23.874], [5.502, 7.707, 20.334], [2.743, 9.431, 23.505], [4.424, 7.208, 15.946], [6.66, 6.154, 19.84], [9.469, 2.439, 22.114], [1.273, 0.25, 15.468], [8.123, 0.828, 20.13], [6.386, 1.32, 17.894], [9.14, 7.691, 23.926], [6.747, 5.937, 21.922], [4.513, 4.292, 18.122], [5.9, 4.193, 20.135], [6.743, 9.441, 21.916], [1.488, 5.957, 19.805], [8.587, 9.522, 18.33], [5.409, 9.352, 18.181], [6.129, 3.789, 17.161], [6.748, 2.447, 21.92], [1.034, 8.049, 15.705], [7.498, 2.467, 16.632], [1.495, 5.935, 21.922], [2.745, 2.435, 23.508], [6.699, 7.692, 23.875], [4.252, 7.849, 17.787], [0.336, 0.447, 20.305], [7.995, 9.437, 23.5], [4.215, 9.433, 22.114], [0.081, 0.689, 22.4], [7.996, 2.437, 23.504], [0.285, 5.875, 18.196], [7.996, 5.938, 23.507], [2.744, 5.932, 23.509], [0.08, 7.688, 22.401], [3.889, 7.685, 23.932], [4.384, 0.655, 18.007], [3.893, 4.183, 23.934], [9.748, 0.081, 13.734], [5.33, 7.685, 22.404], [2.868, 4.507, 19.534], [4.218, 5.935, 22.121], [9.538, 0.772, 18.721], [1.447, 7.684, 23.877], [0.084, 4.188, 22.404], [0.381, 4.203, 20.203], [9.386, 7.659, 18.432], [9.14, 0.685, 23.925], [9.467, 9.439, 22.108], [8.052, 5.73, 18.324], [3.888, 0.68, 23.927], [1.498, 2.445, 21.92], [2.692, 7.646, 19.15], [8.504, 2.857, 18.678], [2.862, 0.476, 19.487], [1.684, 9.406, 19.868], [5.334, 4.187, 22.408], [4.118, 2.486, 18.968], [2.174, 2.527, 19.882], [5.501, 0.702, 20.271], [4.22, 2.437, 22.12], [1.494, 9.436, 21.918], [9.143, 4.186, 23.928], [5.329, 0.685, 22.402], [5.222, 6.155, 18.347], [10.166, 3.913, 17.987], [1.451, 4.188, 23.882], [0.318, 7.722, 20.214], [9.468, 5.938, 22.118], [5.162, 0.011, 15.399], [0.865, 3.338, 16.304], [0.926, 2.522, 11.215], [0.758, 2.263, 18.561], [4.902, 1.621, 13.479], [2.523, 2.732, 14.412], [7.249, 1.65, 14.794], [4.08, 3.571, 13.122], [7.992, 5.79, 16.521], [0.469, 8.903, 13.848], [8.798, 4.198, 16.322], [5.836, 7.718, 13.823], [3.268, 0.58, 14.588], [8.087, 7.598, 19.938], [8.47, 0.508, 12.157], [0.537, 9.495, 18.123], [6.909, 9.482, 19.773], [10.31, 1.794, 14.873], [3.254, 1.739, 16.592], [1.448, 9.419, 16.605], [9.075, 7.04, 10.124]]}, "structure_after_r2SCAN": {"cell_angstrom": [10.5, 10.5, 29.0], "elements": "O O Si O O Si O Si Si O O O Si O O O O O O O O O O Si O O O O O Si Si O Si Si O O O O Si O O O O Si Si O Si Si Si O O Si Si O Si O O O Si O O O Si O Si O O Si O O O Si O O Hf O O O Hf O Hf O O O O O O Hf O O Hf O O O O O Hf O Hf O Hf O Hf O Hf Hf O Hf Hf Hf O Hf O O Hf O O Hf O Hf O Hf O O O O O O O O Hf Hf O Hf O O O O Hf O Hf O O O O O O O O O O Lu Ge Lu O O Lu O Lu O Lu Lu O Ge O", "tags": "101110010000011110111100011001100101111000100010100000101101001000011010121221211211122112111121122211222212222121212122112212211112111222211212111111111111111111111", "positions_angstrom": [[6.922, 7.864, 11.362], [4.267, 9.809, 8.674], [2.243, 2.695, 10.322], [0.862, 4.852, 12.086], [2.328, 9.408, 13.098], [1.011, 0.326, 6.627], [6.202, 9.382, 6.754], [6.142, 0.458, 14.272], [4.406, 6.244, 7.096], [1.91, 1.123, 5.526], [3.037, 5.492, 7.486], [6.726, 3.792, 5.066], [10.164, 8.204, 6.514], [1.058, 6.53, 9.979], [9.906, 2.744, 13.171], [2.602, 7.017, 11.948], [9.149, 3.94, 10.905], [7.624, 4.59, 7.484], [2.486, 9.243, 10.435], [3.567, 3.954, 16.506], [3.363, 3.285, 11.291], [2.772, 1.255, 9.811], [8.337, 10.475, 7.744], [10.288, 6.881, 9.056], [7.386, 8.302, 8.793], [1.894, 3.814, 9.204], [6.756, 9.854, 13.178], [5.408, 3.419, 7.348], [9.9, 5.67, 8.05], [2.997, 8.59, 11.831], [2.64, 2.739, 16.017], [10.489, 1.35, 7.332], [3.357, 1.663, 6.052], [1.094, 6.4, 11.603], [8.288, 2.269, 6.413], [0.071, 7.327, 12.404], [9.037, 6.858, 16.433], [4.838, 5.051, 13.798], [8.065, 8.266, 10.264], [9.252, 4.658, 5.562], [2.946, 2.609, 7.333], [0.332, 9.541, 5.901], [3.358, 9.096, 16.932], [2.288, 4.052, 7.662], [7.985, 3.82, 6.094], [8.599, 2.178, 9.048], [7.945, 3.011, 10.297], [4.647, 9.438, 7.133], [2.809, 10.277, 9.204], [0.233, 6.815, 5.879], [1.908, 10.267, 7.851], [6.268, 4.406, 8.337], [8.918, 1.454, 7.651], [4.84, 5.424, 5.73], [5.571, 6.135, 14.691], [10.433, 8.205, 8.129], [4.586, 8.808, 12.114], [6.658, 3.897, 9.799], [7.622, 9.087, 7.408], [8.733, 9.625, 10.766], [4.16, 0.255, 6.28], [5.475, 5.844, 8.304], [10.411, 3.538, 11.854], [4.175, 7.852, 6.886], [10.364, 5.351, 6.518], [8.543, 8.26, 6.355], [1.026, 4.237, 6.661], [6.077, 8.413, 12.583], [6.869, 5.376, 15.366], [4.233, 2.712, 5.136], [7.394, 2.053, 11.443], [5.255, 3.833, 5.751], [9.535, 1.066, 16.701], [6.965, 0.231, 23.806], [6.915, 1.799, 19.704], [6.968, 3.73, 23.816], [1.714, 0.228, 23.807], [5.769, 7.247, 20.28], [3.01, 8.971, 23.438], [4.661, 6.776, 15.871], [6.914, 5.697, 19.771], [9.735, 1.978, 22.047], [1.386, -0.104, 15.485], [8.371, 0.389, 20.061], [6.686, 0.807, 17.814], [9.407, 7.23, 23.859], [7.013, 5.477, 21.855], [4.726, 3.848, 18.106], [6.092, 3.749, 20.112], [7.01, 8.98, 21.849], [1.71, 5.486, 19.734], [8.862, 9.09, 18.256], [5.634, 8.88, 18.102], [6.386, 3.306, 17.266], [7.014, 1.987, 21.853], [1.13, 7.673, 15.646], [7.75, 2.047, 16.59], [1.762, 5.474, 21.855], [3.012, 1.974, 23.44], [6.966, 7.232, 23.808], [4.471, 7.393, 17.7], [0.65, 0.012, 20.244], [8.261, 8.977, 23.433], [4.482, 8.973, 22.047], [0.348, 0.228, 22.333], [8.262, 1.976, 23.437], [0.544, 5.49, 18.104], [8.262, 5.477, 23.44], [3.011, 5.472, 23.442], [0.347, 7.227, 22.334], [4.155, 7.224, 23.865], [4.7, 0.192, 17.735], [4.16, 3.723, 23.867], [9.834, -0.07, 13.758], [5.596, 7.225, 22.337], [3.016, 3.927, 19.455], [4.484, 5.475, 22.054], [9.785, 0.352, 18.672], [1.714, 7.224, 23.81], [0.351, 3.728, 22.337], [0.424, 3.925, 20.148], [9.636, 7.217, 18.338], [9.406, 0.225, 23.858], [9.733, 8.978, 22.041], [8.314, 5.238, 18.255], [4.154, 0.219, 23.86], [1.764, 1.984, 21.854], [2.921, 7.177, 19.057], [8.714, 2.421, 18.656], [3.16, -0.056, 19.316], [1.947, 8.92, 19.804], [5.601, 3.727, 22.341], [4.468, 1.966, 18.862], [2.511, 1.881, 19.794], [5.775, 0.23, 20.255], [4.487, 1.977, 22.053], [1.76, 8.975, 21.851], [9.41, 3.726, 23.861], [5.596, 0.225, 22.335], [5.458, 5.715, 18.292], [10.352, 3.528, 18.035], [1.717, 3.727, 23.815], [0.579, 7.264, 20.166], [9.734, 5.477, 22.051], [5.315, -0.197, 15.51], [1.09, 3.032, 16.376], [0.838, 2.413, 11.103], [0.979, 1.873, 18.6], [4.972, 1.286, 13.504], [2.581, 2.36, 14.397], [7.374, 1.391, 14.722], [4.201, 3.26, 13.076], [8.201, 5.341, 16.439], [0.42, 8.659, 13.875], [9.021, 3.757, 16.254], [6.106, 7.401, 13.815], [3.346, 0.207, 14.557], [8.342, 7.139, 19.844], [8.553, 0.532, 12.214], [0.805, 9.063, 18.092], [7.163, 9.04, 19.684], [10.565, 1.599, 14.825], [3.372, 1.357, 16.562], [1.645, 9.014, 16.536], [9.086, 7.033, 10.121]]}, "run_times": ["melt and quench of 2 cells with the learned potential PET-MAD, 64 runs (165 atoms): 2,014 to 6,081 s each on 4 vCPUs (AMD EPYC, Intel Xeon).", "r²SCAN relaxation, 128 runs (165 atoms): 111 to 1,196 s each on 16 vCPUs (AMD EPYC, Intel Xeon).", "HSE06 single point, 4 runs (165 atoms): 721 to 975 s each on 16 vCPUs (AMD EPYC, Intel Xeon)."]}